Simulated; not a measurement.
{"formula": "K3(SeO4)F", "space_group": "I4/mcm", "property": "point defect", "of": {"defect": "interstitial H"}, "method": {"name": "r²SCAN supercell at one k-point, searched from several starting structures in PBEsol, relaxed in VASP, given its energies by single points in our DFT code, corrected for its size, and set against HSE06's band edges", "program": "VASP 6.6.1 for the supercells' structures, with our DFT code for their energies, our DFT code for the band edges and the permittivity, and pydefect 0.10.1 for the correction", "known_error": "Hydrogen's levels were 0.07 eV from measured ones on average in eight semiconductors, though in wide gaps it came out deep where a shallow state is also seen; formation energies were 0.5 eV off for Schottky and Frenkel pairs, nearly all in halides, and a like calculation of neutral oxygen vacancies was 0.8 eV off. All those tests but the oxygen vacancies' had VASP's energies for the supercells, and not our DFT code's. The cells weren't relaxed again in our DFT code, which would usually change the energies only slightly. A capture's relaxation and emission peak are more sensitive to that."}, "notes": ["Charges from +1 to −1 were calculated, in a supercell of 72 atoms whose images lie 10.3 Å apart. There, at one mean-value k-point, away from Γ, VASP relaxed eleven defect structures with PBEsol, and then, with r²SCAN, the best at each charge that the defect held. A relaxation stops, often at its first step in the second functional, once it is predicted to gain under 4 meV more in the first or 8 meV in the second, and that gain is counted. One that runs out of steps may have up to 50 meV left. The size correction (after Kumagai and Oba) uses a static permittivity of 6.5 to 8.8 by axis.", "Only its likeliest places were calculated, so a lower one may have been missed. Only the nearest neighbours are listed, so longer bonds may be left out. HSE06 often makes so wide a gap too narrow, by a few tenths of an eV or, in the widest, by over 2 eV, so levels may lie further from one edge or both than is given, and one just inside the true gap may be missed. The edges' error also passes into the formation energies of charged states, and of those with a shallow or localised carrier.", "The remaining notes are on the crystal's structure and ground state.", "The gap in r²SCAN is typically 20 to 30% too narrow, by our tests."], "values": {"host_band_gap_eV": 6.21, "stable_charges": [1, -1], "transition_levels": [{"charges": "+1/-1", "above_valence_band_eV": 3.74, "below_conduction_band_eV": 2.47}], "formation_energy_with_fermi_level_at_valence_band_top_eV": {"+1": -2.07, "0": 1.8, "-1": 5.41}, "formation_energy_with_fermi_level_in_mid_gap_eV": 1.04, "growth_for_these_energies": {"favours_the_defect": "most", "chemical_potentials_from_elements_at_0_K_eV": {"H": -0.98}, "in_equilibrium_with": ["solid KF from the Materials Project", "solid K₂SeO₃ (structure by analogy)", "solid KF·2H₂O from the Materials Project"]}, "capture_of_a_carrier": {"charge_before": -1, "captures": "hole", "zero_phonon_line_eV": 3.61, "relaxation_energy_eV": 1.7, "mean_phonon_energy_meV": null, "huang_rhys_factor": null, "classical_barrier_to_nonradiative_capture_eV": null, "emission_peak_if_radiative_eV": 1.91, "emission_width_at_300_K_eV": 0.79}}, "structure": {"cell": {"a": 7.282, "c": 11.429}, "sites": [["K", "4a", 0, 0, 0.25], ["K", "8h", 0.1875, 0.6875, 0], ["Se", "4b", 0, 0.5, 0.25], ["O", "16l", 0.1286, 0.6286, 0.3356], ["F", "4c", 0, 0, 0]], "relaxed_in": "r²SCAN", "starting_structure": "a calculated one from the Materials Project"}, "ground_state": {"method": "r²SCAN", "program": "our DFT code", "energy_above_hull_meV_per_atom": 0, "magnetic_order": "none"}, "notes_on_the_results": {"notes": ["Aligned by the mean electrostatic potential, HSE06's valence-band top lies 0.85 eV below r²SCAN's, and its conduction-band bottom 0.42 eV above r²SCAN's, whose gap is 4.94 eV with the supercell's settings. Unless it is said below, a deep level stays put while those edges move, so its depth changes by that edge's shift.", "The formation energies and levels are from single points in our DFT code with r²SCAN, at the same k-point, on the structures that VASP relaxed: the perfect cell's and the defect's at charges of +1, 0 and −1. The elements' energies are our DFT code's too, as the chemical potentials are. The structures, the spins, the orbitals that decide which states count and the relaxation that follows a capture are VASP's. So are r²SCAN's own gap and band edges above, and the energy by which the perfect crystal traps a carrier, which therefore compares only roughly with the energies here.", "The level (+1/−1) takes more than one electron at once (negative U), and there the charge 0 lies 0.13 eV higher.", "At a charge of +1, it has 1 F at 1.11 Å and 1 O at 1.26 Å, and one F atom has moved 0.9 Å towards it. At a charge of −1, it has 1 O at 0.99 Å, and one O atom has moved 1.0 Å towards it.", "From H₂ gas at 1000 K and 1 bar, whatever else that would form, H⁺ costs −2.34 eV with the Fermi level at the valence-band top.", "At a charge of −1 the defect can capture a hole from the valence-band top, which frees 3.61 eV. The atoms then rearrange, by 10.3 amu^½ Å in mass-weighted distance, and give 1.70 eV to phonons, so the emission peaks at 1.91 eV. Of that relaxation, 0.48 eV is the correction for the cell's size, mostly for the ions' polarisation beyond it. The motion and its forces are only those within the cell. An atom moves by 1.5 Å or more, so that distance is too long if a like site lies nearer. By the forces that set off that motion, the phonons' mean energy is 50 meV, and so the Huang–Rhys factor is 34. That makes the band 0.69 eV wide at half its height in the cold, and 0.79 eV at 300 K. The two states' parabolas cross 0.54 eV up, which is the classical barrier to capture without light. Any error in HSE06's gap passes into these energies. This capture is at the level (0/−1), 3.61 eV above the valence-band top and 2.60 eV below the conduction-band bottom. That isn't among the levels above, since the state at a charge of 0 misses being stable by 0.13 eV where it comes nearest. In that state, with one unpaired electron and 89% of the atoms' spin on three O and one Se, it has 1 O at 0.99 Å. One pair of parabolas doesn't describe so long a move, so the phonons' energy, the Huang–Rhys factor and the barrier can't be trusted. The hole is taken from its band's edge, though by this method it first traps itself in this crystal, by 1.02 eV, which would lower the zero-phonon line by as much. In our tests in GaN, this method's emission peaks were 0.15 to 0.9 eV too low.", "In r²SCAN the lowest state at a charge of −1 came from the proton's own structure, and lies 1.88 eV below the best from the other starting structures.", "F₂, H₂ and O₂ are taken as no richer than at 1000 K and 1 bar, and all else is at 0 K. Steam and hydrogen's other gaseous compounds are counted only as solids at 0 K, so in a crystal that hydrogen reduces easily the true formation energy is higher. With the Fermi level less than 2.07 eV above the valence-band top, or less than 0.80 eV below the conduction-band bottom, its energy is below zero, so it would form until it had pushed the Fermi level back."]}, "run_times": {"this_property": ["Our DFT code, r²SCAN single point (18 atoms, 32 k-points): 11 s on 4 vCPUs (Intel Xeon).", "Our DFT code, HSE06 single point (18 atoms, 16 k-points): 21 s on 16 vCPUs (Intel Xeon).", "Our DFT code, r²SCAN single point with band energies (18 atoms, 75 k-points, bands at 4 k-points): 14 s on 4 vCPUs (Intel Xeon).", "Our DFT code, r²SCAN DFPT Γ-point phonons, permittivity and Born charges with their ground state (18 atoms, 32 k-points, further k-points of its own for the field's response): 17 s on 16 vCPUs (AMD EPYC).", "pydefect, finite-size charge corrections, 13 runs: 2 to 3 s each on 4 vCPUs, summing to 34 s.", "Our DFT code, r²SCAN single point, 4 runs (1 k-point): from 62 s (73 atoms, charged cell) to 2.6 min (73 atoms, spin-polarised) on 4 vCPUs (Intel Xeon), summing to 6.3 min.", "Its runs, timed or not, include those on the perfect crystal, and any on an element, but not those behind its hull of competing phases."]}}